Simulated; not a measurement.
{"formula": "TiV3(PO4)6", "space_group": "R3", "property": "a calculation that gave no result", "of": {"calculation": "the dielectric response"}, "method": {"name": "the dielectric response, for the crystal as relaxed in r²SCAN+U (U = 1.4 eV on Ti and 1 eV on V)", "program": "dft"}, "notes": ["Perturbation theory here doesn't take r²SCAN+U with spin. So this calculation moves atoms for the vibrations and the Born charges, and takes the electronic permittivity from HSE06, or failing that from PBEsol. It also repeats the whole in PBEsol, for comparison.", "The remaining notes are on the crystal's structure and ground state.", "r²SCAN+U can choose the wrong magnetic order, or give one to a crystal that really has none.", "A U can give moments to a compound with one d electron that really has none, as it does the metal SrVO₃, and VO₂, whose ions really pair."], "caution": "The crystal's structure or ground state is in some doubt; see the notes after the results.", "structure": {"cell": {"a": 8.379, "c": 21.439}, "sites": [["Ti", "3a", 0, 0, 0.0004], ["V", "3a", 0, 0, 0.2209], ["V", "3a", 0, 0, 0.4986], ["V", "3a", 0, 0, 0.7181], ["P", "9b", 0.0024, 0.2827, 0.1097], ["P", "9b", 0.0576, 0.673, 0.277], ["O", "9b", -0.0018, 0.8183, 0.5503], ["O", "9b", 0.0604, 0.2107, 0.0544], ["O", "9b", 0.0589, 0.2103, 0.7681], ["O", "9b", 0.0035, 0.8235, 0.2692], ["O", "9b", 0.153, 0.4875, 0.1179], ["O", "9b", 0.1791, 0.7286, 0.6181], ["O", "9b", 0.1541, 0.4816, 0.8363], ["O", "9b", 0.1841, 0.7283, 0.3334]], "relaxed_in": "r²SCAN+U (U = 1.4 eV on Ti and 1 eV on V)", "starting_structure": "a calculated one from the Materials Project"}, "ground_state": {"method": "r²SCAN+U", "program": "dft", "energy_above_hull_meV_per_atom": 29, "magnetic_order": "ferromagnetic", "kind_of_order_is_decided_in_this_method": false}, "notes_on_the_results": {"notes": ["With an atom moved, the magnetic atoms' orbitals changed their filling, so the response couldn't be followed.", "The remaining notes are on the crystal's structure and ground state.", "The magnetic order is undecided, since the lowest states are too close to rank with confidence. The spins lie 8.4 Å or more apart and hardly couple, so they would be paramagnetic at all but the lowest temperatures."]}, "run_times": {"this_calculation": ["r²SCAN+U single point with Berry-phase polarisation, 6 runs (34 atoms, 5×5×5 k-mesh, spin-polarised): 58 s to 4.3 min each on 16 vCPUs (Intel Xeon), summing to 20 min."]}}